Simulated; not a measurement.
{"formula": "AgCu2TaSe4", "space_group": "P-42m", "property": "Raman spectrum", "method": {"name": "harmonic modes at Γ, from force constants by displacements in r²SCAN+rVV10, and Born charges and Raman tensors by perturbation theory in r²SCAN, with Placzek's formula for a powder's areas at 532 nm and 300 K, off resonance", "program": "The DFT code, with our own scripts for the modes, their symmetries and their areas", "known_error": "In our tests on 40 insulators, half of 110 measured Raman lines were met within 1.4%, and nine in ten within 7%; the line of largest area was the one that is measured strongest in 8 of 10 crystals (whose spectra we took from memory), and no efficiency was set against a measured one."}, "notes": ["Strongest means of largest area. Widths aren't calculated, and a narrow line may stand taller.", "Only a few kinds of bond are examined in naming a mode's motion, so it may also stretch others.", "Polar modes are given at their transverse frequencies, with only the Raman area that is scattered within about 15 cm⁻¹ of those. Their longitudinal and oblique waves scatter at other frequencies, and are left out of the lines, the total and the shares.", "Copper's filled 3d levels lie too high in r²SCAN, which often makes the gap far too narrow, so the electrons' response may be several times too large.", "Stability away from Γ wasn't calculated.", "The values leave out spin–orbit coupling.", "The remaining notes are on the crystal's structure and ground state.", "r²SCAN+rVV10 puts Cu's and Ag's filled d levels too high, so such a compound's gap is typically 0.6 to 1.1 eV too narrow, and can close."], "caution": "Some of these results are doubtful; see the notes after them.", "structure": {"cell": {"a": 5.651, "c": 6.056}, "sites": [["Ag", "1a", 0, 0, 0], ["Cu", "2f", 0.5, 0, 0.5], ["Ta", "1c", 0, 0, 0.5], ["Se", "4n", 0.2555, 0.2555, 0.2748]], "relaxed_in": "r²SCAN+rVV10", "starting_structure": "a calculated one, made by putting other elements into a structure from the Materials Project or the Crystallography Open Database and relaxing it with the learned potential PET-OMat"}, "values": {"lines_allowed_by_symmetry": 13, "strongest_line_cm-1": 241, "strongest_line_percent_of_area": 49, "strongest_line_efficiency_1e-9_per_cm_per_sr": 1900, "total_efficiency_1e-9_per_cm_per_sr": 4000, "lines": [{"frequency_cm-1": 52, "symmetry": "E", "area_percent_of_strongest": 9, "kinetic_energy_and_motion": "Ag 53%, Se 28%, Cu 18%"}, {"frequency_cm-1": 107, "symmetry": "B2", "area_percent_of_strongest": 9, "kinetic_energy_and_motion": "Ag 44%, Se 33%, Ta 23%"}, {"frequency_cm-1": 116, "symmetry": "E", "area_percent_of_strongest": 16, "kinetic_energy_and_motion": "Ta 33%, Cu 25%, Se 24%"}, {"frequency_cm-1": 129, "symmetry": "B2", "area_percent_of_strongest": 6, "kinetic_energy_and_motion": "Cu 51%, Ag 23%, Ta 20%"}, {"frequency_cm-1": 135, "symmetry": "E", "area_percent_of_strongest": "<1", "kinetic_energy_and_motion": "Se 47%, Cu 42%"}, {"frequency_cm-1": 174, "symmetry": "E", "area_percent_of_strongest": "<1", "kinetic_energy_and_motion": "Se 56%, Cu 35%; stretches Cu–Se"}, {"frequency_cm-1": 175, "symmetry": "A1", "area_percent_of_strongest": 30, "kinetic_energy_and_motion": "Se 100%"}, {"frequency_cm-1": 177, "symmetry": "B1", "area_percent_of_strongest": 32, "kinetic_energy_and_motion": "Se 100%; stretches Cu–Se"}, {"frequency_cm-1": 186, "symmetry": "B2", "area_percent_of_strongest": "<1", "kinetic_energy_and_motion": "Se 58%, Cu 25%, Ag 17%"}, {"frequency_cm-1": 198, "symmetry": "E", "area_percent_of_strongest": 2, "kinetic_energy_and_motion": "Cu 54%, Se 46%; stretches Cu–Se"}, {"frequency_cm-1": 241, "symmetry": "A1", "area_percent_of_strongest": 100, "kinetic_energy_and_motion": "Se 100%; stretches Ta–Se"}, {"frequency_cm-1": 269, "symmetry": "B2", "area_percent_of_strongest": "<1", "kinetic_energy_and_motion": "Se 60%, Ta 31%; stretches Ta–Se"}, {"frequency_cm-1": 271, "symmetry": "E", "area_percent_of_strongest": "<1", "kinetic_energy_and_motion": "Se 55%, Ta 36%; stretches Ta–Se"}], "optical_modes_by_where_symmetry_allows_them": {"Raman": "2A1 + B1", "Raman and infrared": "4B2 + 6E", "neither Raman nor infrared": "2A2"}, "mean_electronic_permittivity": 6.22}, "ground_state": {"method": "r²SCAN+rVV10", "program": "dft", "energy_above_hull_meV_per_atom": 0, "magnetic_order": "none"}, "notes_on_the_results": {"notes": ["In the vibration at 241 cm⁻¹, with the largest move of an atom taken as 0.1 Å, the first-order changes of length include +0.03 Å for Cu–Se (2.42 Å long), +0.10 Å for Ta–Se (2.46 Å long) and +0.03 Å for Ag–Se (2.63 Å long).", "With a least direct gap of only 2.19 eV in r²SCAN+rVV10, the Raman strengths are rough, and in our test a gap of 1.2 eV gave ZnO the wrong strongest line. They grow fast as a gap narrows, so any error in the gap shows in them, and a laser of 2.33 eV that is near the real gap, or above it, gives other strengths, by resonance."]}, "run_times": {"this_property": ["r²SCAN+rVV10 finite-difference Γ-point phonons with their ground state (8 atoms, 5×5×5 k-mesh): 38 s on 16 vCPUs (AMD EPYC).", "r²SCAN DFPT permittivity and Born charges with their ground state (8 atoms, 5×5×5 k-mesh, further k-points of its own for the field's response): 80 s on 4 vCPUs (Intel Xeon Platinum 8259CL).", "r²SCAN DFPT Raman tensors and χ⁽²⁾ with their ground state (8 atoms, 4×4×4 k-mesh, 6×6×6 k-mesh for the density and further k-points of its own for the field's response): 91 s on 16 vCPUs (Intel Xeon).", "Together these used 40 vCPU-minutes."]}}